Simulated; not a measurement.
{"formula": "Mo0.744W0.256S2", "space_group": "R3m", "property": "random alloy", "of": {"alloy": "Mo1-xWxS2", "x": 0.256}, "method": {"name": "r²SCAN+rVV10 on a special quasirandom cell of 117 atoms, at 0 K and without the entropy of mixing; the gap is HSE06's without spin–orbit coupling, self-consistent on one k-point, plus what a dense mesh adds in the end members, and with degenerate band edges averaged", "program": "The DFT code, and icet 4.0 for the arrangement", "known_error": "In our tests on 150 semiconductors to which it gave 1 to 4 eV, HSE06 missed the measured gap by 0.3 eV on average, and was up to about 1 eV too narrow in ionic ones; in 15 alloys, mostly of tetrahedral semiconductors, its bowing was 0.2 eV off on average."}, "notes": ["A point with no name holds a band edge of an end member, and in the alloy may lie on a valley's slope.", "The distances are means over each shared site's 6 nearest atoms.", "The formation energy is relative to bcc Mo, bcc W and orthorhombic S₈.", "Our list of phases has no other structure of this formula, so none was compared.", "Coordinates of k are in the reciprocal axes of the conventional cell."], "values": {"band_gap_eV": 1.46, "band_gap_with_spin_orbit_eV": 1.45, "gap_type": "indirect", "valence_top_at": "zone-boundary point k = (0, 0, 1.5)", "conduction_bottom_at": "near k = (0.33, 0.33, 0)", "least_direct_gap_at_the_points_calculated_eV": 2.16, "gaps_to_the_conduction_edge_at_other_points_eV": {"near k = (0.18, 0.18, 0)": 1.52}, "bowing_at_this_x_eV": 0.08, "end_members_gaps_in_this_structure_eV": {"MoS2": 1.42, "WS2": 1.6}, "mixing_energy_meV_per_atom": -1.2, "interaction_parameter_eV_per_shared_site": -0.02, "formation_energy_eV_per_atom": -0.973, "density_g_per_cm3": 5.6, "volume_Å3_per_atom": 18.06, "volume_above_vegards_law_percent": 0.1, "mean_nearest_neighbour_distances_Å": {"Mo–S": 2.41, "W–S": 2.4}}, "structure": {"cell": {"a": 3.175, "c": 18.621}, "sites": [[{"Mo": 0.744, "W": 0.256}, "3a", 0, 0, 0], ["S", "3a", 0, 0, 0.2498], ["S", "3a", 0, 0, 0.4169]], "relaxed_in": "r²SCAN+rVV10", "starting_structure": "one between the relaxed MoS2 and WS2, both begun in the structure of MoS2, which is a measured one from the Crystallography Open Database"}, "ground_state": {"method": "r²SCAN+rVV10", "program": "dft", "energy_above_hull_meV_per_atom": 0}, "notes_on_the_results": {"notes": ["The structure is the supercell's average, in MoS2's symmetry, and the atoms lie up to 0.01 Å from its sites. A learned potential took the relaxation's first steps, and DFT finished it."]}, "run_times": {"this_property": ["r²SCAN+rVV10 single point, 4 runs (3 atoms): from 3 s (196 k-points, spin-polarised) to 9 s (312 k-points) on 4 vCPUs (AMD EPYC), summing to 22 s.", "r²SCAN+rVV10 relaxation, 4 runs (3 atoms): from 4 s (196 k-points, 8 steps) to 9 s (196 k-points, 7 steps) on 4 vCPUs (AMD EPYC), summing to 24 s.", "r²SCAN+rVV10 relaxation (117 atoms, 2×2×2 k-mesh, 6 steps): 2.5 min on 16 vCPUs (AMD EPYC).", "r²SCAN+rVV10 single point with band energies, 6 runs (3 atoms): from 3 s (196 k-points, bands at 38 k-points) to 5 s (39 k-points, bands at 3 k-points) on 4 vCPUs (AMD EPYC), summing to 23 s.", "r²SCAN+rVV10 single point with band energies (117 atoms, 1 k-point, bands at 7 k-points): 47 s on 16 vCPUs (AMD EPYC).", "The learned potential PET-MAD, first guess at the structure, which DFT may not use (3 atoms): 16 s on 4 vCPUs (AMD EPYC).", "The learned potential PET-MAD, relaxations of the shaken end members, with the choice of their supercell (117 atoms): 47 s on 4 vCPUs (AMD EPYC).", "HSE06 single point with band energies, 4 runs (3 atoms, bands at 3 k-points): from 8 s to 14 s (both of those: 432 k-points) on 16 vCPUs (AMD EPYC), summing to 42 s.", "icet and the learned potential PET-MAD, search for a special quasirandom structure, and its relaxation to start DFT from (117 atoms): 59 s on 4 vCPUs (AMD EPYC).", "r²SCAN+rVV10+SOC single point with band energies, 2 runs (3 atoms, 39 k-points, bands at 3 k-points): 5 to 8 s each on 4 vCPUs (AMD EPYC).", "r²SCAN+rVV10+SOC single point with band energies (117 atoms, 1 k-point, bands at 2 k-points): 2.0 min on 16 vCPUs (AMD EPYC).", "HSE06 single point with unfolded bands (117 atoms, 1 k-point, bands at 3 k-points): 40 min on 32 vCPUs (Intel Xeon).", "Together these used 23 vCPU-hours.", "Its runs, timed or not, include those on its pure end members."]}}